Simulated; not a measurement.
{"formula": "Ti3AgZn4", "space_group": "Pmmm", "property": "Bader charges", "method": {"name": "r²SCAN, with Bader's analysis of the density", "program": "our DFT code", "known_error": "In our tests on over 100 crystals, our DFT code's and VASP's mean charges of an element differed by 0.01 e in the median, and by about 0.3 e at most, in perchlorates, where our DFT code's match a calculation with all the electrons."}, "notes": ["Sites are numbered by element in the order of the structure's list, and are given only where an element's atoms differ by 0.05 e or more.", "A Bader charge is not an oxidation state: in a salt it's usually smaller, and in an alloy it also counts how the atoms share the space.", "Our own script averages the atoms' charges, and gives any maximum of the density on a bond between two like atoms of a non-metal or metalloid to those atoms.", "Electrons between the atoms, as in an electride, count as an atom's unless the density has a maximum there.", "The remaining notes are on the crystal's structure and ground state.", "r²SCAN can give a metal moments that are too large, or that the real one lacks, and can choose the wrong order."], "values": {"mean_charges_e": {"Ti": 1.1, "Ag": -0.45, "Zn": -0.71}, "charges_of_unlike_sites_e": {"Ti1": 1.01, "Ti2": 1.14, "Zn1": -1.09, "Zn2": -0.42, "Zn3": -0.66}, "mean_basin_volumes_Å3": {"Ti": 12.2, "Ag": 18.4, "Zn": 17.2}}, "structure": {"cell": {"a": 3.272, "b": 4.366, "c": 8.672}, "sites": [["Ti", "1a", 0, 0, 0], ["Ti", "2r", 0, 0.5, 0.245], ["Ag", "1c", 0, 0, 0.5], ["Zn", "1f", 0.5, 0.5, 0], ["Zn", "1h", 0.5, 0.5, 0.5], ["Zn", "2s", 0.5, 0, 0.2553]], "relaxed_in": "r²SCAN", "starting_structure": "a calculated one from the Alexandria database"}, "ground_state": {"method": "r²SCAN", "program": "our DFT code", "energy_above_hull_meV_per_atom": 102, "magnetic_order": "antiferromagnetic"}, "run_times": {"this_property": ["Our DFT code, r²SCAN single point with Bader charges (16 atoms, 384 k-points, spin-polarised): 41 s on 16 vCPUs (AMD EPYC)."]}}